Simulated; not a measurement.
{"formula": "ThCN", "space_group": "C2/m", "property": "lattice thermal conductivity", "of": {"temperature_K": 600}, "method": {"name": "the phonons' Boltzmann equation with three-phonon, four-phonon and isotope scattering, and wave-like tunnelling between branches, on forces from r²SCAN", "program": "The DFT code, phono3py 4.13 and FourPhonon 1.3, with our own scripts for the force constants", "known_error": "In our tests near 300 K, some in PBEsol, crystals that were too anharmonic for this method or had imaginary modes came out at 0.3 to 4 times the measured value."}, "notes": ["The crystal is taken as perfectly ordered, and any mixing of its elements on one kind of site, as in a solid solution, would usually lower the conductivity, and greatly if their masses differ widely.", "Wavevectors q are in the reciprocal axes of the conventional cell.", "The vibrations are calculated without spin–orbit coupling, which can shift them with such heavy atoms.", "The remaining notes are on the crystal's structure and ground state.", "The gap in r²SCAN is typically 20 to 30% too narrow, by our tests."], "caution": "Some of these results are doubtful; see the notes after them.", "structure": {"cell": {"a": 7.004, "b": 3.966, "c": 7.352, "beta": 94.67}, "sites": [["Th", "4i", 0.1811, 0, 0.1997], ["C", "4i", 0.4647, 0, 0.5756], ["N", "4i", 0.1543, 0, 0.8774]], "relaxed_in": "r²SCAN", "starting_structure": "a calculated one from the Materials Project"}, "values": {"conductivity_W_per_m_K": null}, "ground_state": {"method": "r²SCAN", "program": "dft", "energy_above_hull_meV_per_atom": 30, "magnetic_order": "none"}, "notes_on_the_results": {"notes": ["The conductivity isn't settled, since the calculation gives its phonons a mean width of 29.9% of their frequencies, counting none as over 100%, which is too wide for the method, whose limit is 8%. That width may be the method's error, since the crystal has stiff bonds, with phonons up to 1892 cm⁻¹, and where such bonds swing, as in a molecular ion, this method can overstate four-phonon scattering. Without four-phonon scattering, whose calculated rates are unsure once they are so high, the mean width would be 1.8%. The fitted force constants give no imaginary phonon.", "The solution itself came to 1.65 W/(m K), as a mean over directions. That and the figures below may be far off, and count as no values. In our tests, crystals that were too anharmonic mostly came out at 0.4 to 0.9 times their measured conductivities, but CuI at 4 times. The force constants were fitted to the forces in 244 randomly displaced supercells, with Born charges found by perturbation theory with r²SCAN.", "By direction, the solution came to 2.00 W/(m K) along a, 1.91 along b and 1.09 along c, and its principal values are 0.95, 1.91 and 2.09. The lowest lies 16° from the normal to a and b.", "The heat capacity is 2.23 MJ/(m³ K). In displacements as large as classical thermal motion's, the cubic forces are 22% of the harmonic ones. The strongest bonds set that figure, which says little of a loosely held atom. Over all the modes, most of which carry little heat, the phonons' widths are on average 29.9% of their frequencies, and would be 1.8% without four-phonon scattering. Four-phonon collisions make 56% of the scattering of those that carry the heat.", "Half of the heat is carried by phonons below 102 cm⁻¹, and nine tenths below 425, in a spectrum that reaches 1892 and whose widest gap runs from 616 to 1891. Half is carried by free paths of over 3.4 nm, in modes that hold 4.6% of the heat capacity. Half is carried by phonons that are faster than 2.3 km/s, and half by those that live longer than 1.9 ps. These medians follow whichever modes still carry the heat, so more scattering can raise them. Those figures are of the mean over directions. In the worst one, half of the heat is carried by modes that hold 1.4% of the heat capacity, and the carriers' velocities have a median component that way of 1.1 km/s, and their lifetimes a median of 1.9 ps. In the best, those are 2.1%, 1.9 km/s and 1.9 ps.", "By frequency, in steps of 100 cm⁻¹ from zero, the shares of the heat are 49, 33, 0, 5, 6 and 6%. By branch, counted from the lowest at each wavevector, the first 6 carry 10, 24, 20, 11, 16 and 1%, and the other 12 together 18%.", "These are the 8 modes with the largest shares of the heat on this mesh of 1,890 wavevectors, each with its number of equivalent wavevectors, its frequency, speed and lifetime, and their joint share: branch 2 at q = (1/9, 0, 0), ×2, 14 cm⁻¹, 2.6 km/s, 69 ps, 2.7%; branch 2 at q = (0, 1/15, 0), ×2, 14 cm⁻¹, 2.4 km/s, 69 ps, 2.5%; branch 3 at q = (1/9, 0, 0), ×2, 27 cm⁻¹, 5.0 km/s, 13 ps, 1.8%; branch 3 at q = (1/9, 1/15, 0), ×4, 39 cm⁻¹, 4.9 km/s, 5.8 ps, 1.5%; branch 3 at q = (2/9, 1/15, 0), ×4, 59 cm⁻¹, 4.6 km/s, 7.5 ps, 1.4%; branch 2 at q = (1/9, 1/15, −1/7), ×4, 26 cm⁻¹, 2.6 km/s, 18 ps, 1.3%; branch 3 at q = (2/9, 0, 0), ×2, 53 cm⁻¹, 4.7 km/s, 12 ps, 1.2%; branch 3 at q = (0, 1/15, 0), ×2, 28 cm⁻¹, 5.0 km/s, 7.1 ps, 1.1%. The modes nearest Γ also stand for the longer waves that the mesh misses, so their shares, and those of the lowest frequencies, depend on the mesh. The four-phonon rates are sampled at random, so the lifetime and share of a mode that is scattered mostly that way can be far off.", "It would be the same with one isotope of each element, and the same by relaxation times, which treat every collision as resisting the flow. Tunnelling between modes gives 25% of it, or 0.42 W/(m K), which is left out of the shares of the heat above. Our own correction for the longest sound waves, which phono3py's mesh samples poorly, gives 5% of the conductivity. In grains of 100 nm, whose walls scatter every phonon, it is 1.52 W/(m K), or 92% as much. That includes 0.42 W/(m K) of tunnelling, which was calculated again with the walls' scattering added to the modes' widths. Of the heat in those grains, tunnelling aside, half is carried below 108 cm⁻¹ and nine tenths below 437, and the lowest three branches carry 50%. With tunnelling, the conductivity within such a grain is 1.81 W/(m K) along a, 1.75 along b and 1.06 along c. Tunnelling isn't calculated again for the mean value with one isotope of each element, but is held at 0.42 W/(m K). No value is given without four-phonon scattering, since it came out over three times as high or unphysical, as can happen where a mode has almost no three-phonon decay on the mesh.", "By the fitted force constants, the lowest optical mode at Γ is 93 cm⁻¹, moving the atoms mostly along b, with 97% of its kinetic energy on Th; and the lowest mode of the waves that double the cell, at q = (0, 0, 1/2), is 26 cm⁻¹, moving the atoms mostly along b, with 90% of its kinetic energy on Th. Under 40 cm⁻¹ the fit can be off by tens of cm⁻¹, and can hide a weak instability. A mode can be low because its atoms are heavy, so these shares needn't show which atom is held most loosely.", "At 600 K its phonons are strongly damped. Heat then also shifts their frequencies, which is left out, and can change the value by a third or more. The widths and the four-phonon share may be too high, and the conductivity too low, since the crystal has stiff bonds, with phonons up to 1892 cm⁻¹, and where such bonds swing, as in a molecular ion, this method can overstate four-phonon scattering.", "A separate calculation of its harmonic spectrum, by frozen waves, found no imaginary mode at its own wavevectors."]}, "run_times": {"this_property": ["Drawing of randomly displaced supercells: 2 s on 4 vCPUs (Intel Xeon).", "r²SCAN single point, 230 runs: from 10 s (18 atoms, 16 k-points) to 37 s (30 atoms, 18 k-points) on 4 vCPUs (AMD EPYC), summing to 80 min.", "r²SCAN single point, 18 runs: from 9 s to 13 s (both of those: 30 atoms, 20 k-points) on 16 vCPUs, summing to 3.4 min.", "r²SCAN DFPT permittivity and Born charges with their ground state (6 atoms, 147 k-points, further k-points of its own for the field's response): 11 s on 16 vCPUs (AMD EPYC).", "phono3py and FourPhonon, phonon Boltzmann transport with three-phonon scattering and randomly sampled four-phonon processes, after a fit of force constants to given forces (6 atoms, 1,890 three-phonon q-points): 7.3 min on 16 vCPUs (AMD EPYC).", "Together these used 8.2 vCPU-hours."]}}